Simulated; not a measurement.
{"formula": "C6H18F4O2P2Si", "space_group": "P2_1/c", "property": "band gap", "method": {"name": "HSE06, without phonons or spin–orbit coupling, but for the values that name the coupling", "program": "dft", "known_error": "In our tests on crystals of molecules or rare-gas atoms, HSE06's gap was 2 to 4.6 eV narrower than our G₀W₀'s and 3.8 narrower than one measured band gap, though 0.3 above one edge of absorption."}, "notes": ["Coordinates of k are in the reciprocal axes of the conventional cell."], "values": {"band_gap_eV": 8.15, "gap_type": "direct", "valence_top_at": "Γ", "conduction_bottom_at": "Γ", "least_direct_gap_eV": 8.15, "band_gap_with_spin_orbit_eV": 8.15}, "structure": {"cell": {"a": 6.138, "b": 9.343, "c": 11.269, "beta": 116.39}, "sites": [["H", "4e", 0.1587, 0.2128, 0.4212], ["H", "4e", 0.174, 0.0849, 0.6353], ["H", "4e", 0.1915, 0.707, 0.9117], ["H", "4e", 0.2803, 0.1993, 0.3047], ["H", "4e", 0.2838, 0.0472, 0.4004], ["H", "4e", 0.2788, 0.59, 0.1209], ["H", "4e", 0.2804, 0.681, 0.7809], ["H", "4e", 0.4516, 0.0181, 0.7627], ["H", "4e", 0.4625, 0.7118, 0.4227], ["Si", "2a", 0, 0, 0], ["C", "4e", 0.1818, 0.1426, 0.3502], ["C", "4e", 0.2684, 0.5107, 0.1895], ["C", "4e", 0.2783, 0.7452, 0.3554], ["P", "4e", 0.1115, 0.5898, 0.2736], ["O", "4e", 0.0981, 0.0202, 0.871], ["F", "4e", 0.1732, 0.1418, 0.0787], ["F", "4e", 0.2332, 0.6113, 0.5839]], "relaxed_in": "r²SCAN+rVV10", "starting_structure": "a measured one from the Crystallography Open Database"}, "ground_state": {"method": "r²SCAN+rVV10", "program": "dft", "energy_above_hull_meV_per_atom": 0, "band_gap_eV": 6.94, "magnetic_order": "none"}, "notes_on_the_results": {"notes": ["The valence bands are as high at a point near k = (0.17, 0, −0.43), to within 0.01 eV.", "Spin–orbit coupling doesn't change the gap in r²SCAN on this structure, and so is taken not to change HSE06's.", "The remaining notes are on the crystal's structure and ground state.", "Its volume ends 6% smaller than in the measured structure from which it began. The calculation leaves out thermal and zero-point expansion."]}, "run_times": {"this_property": ["HSE06 single point with band energies (66 atoms, 12 k-points, bands at 8 k-points): 46 s on 16 vCPUs (Intel Xeon).", "r²SCAN single point, 2 runs (66 atoms): 12 s (16 k-points) and 21 s (72 k-points) on 16 vCPUs (Intel Xeon).", "r²SCAN single point with band energies, 2 runs (66 atoms, 16 k-points): 10 s (bands at 16 k-points) and 26 s (bands at 69 k-points) on 16 vCPUs (Intel Xeon).", "r²SCAN+SOC single point with band energies (66 atoms, 16 k-points, with a search for the band edges over many further k-points): 42 s on 16 vCPUs (Intel Xeon).", "Together these used 42 vCPU-minutes.", "Of these, the runs added for a study of the band edges with spin–orbit coupling (methods run: r²SCAN, r²SCAN+SOC) used 30 vCPU-minutes.", "A calculation may also rest on runs that weren't added for it."]}}